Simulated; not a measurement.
{"material": "amorphous As₃₀Ge₂₀Te₃₉S₁₁", "family": "selector and phase-change alloys", "design": {"base": "Te", "second": "S", "second_percent": 11, "third": "As", "third_percent": 30, "fourth": "Ge", "fourth_percent": 20}, "nominal_atomic_percent": {"As": 30.0, "Ge": 20.0, "S": 11.0, "Te": 39.0}, "method": "One cell of this glass, which learned potentials quenched from the melt and DFT then relaxed. One cell's values scatter about the glass's. The melts were cooled under a load, which was chosen to bring six trial glasses near their measured densities. So fast a quench leaves more disorder than a real glass has, and the composition may really crystallise or unmix. VASP then calculated the cells in r²SCAN+rVV10 at one k-point, without spin. A cell counts as relaxed if no force is over 0.15 eV/Å. A learned potential proposes how the ions follow a strain or a field, and directions in which it slides are pinned. That can leave one cell's modulus a fifth too high. The moduli are Voigt's averages, an upper bound. Neighbours are counted within 0.4 Å of the sum of their covalent radii but not across four-membered rings, and their means are over the atoms. The mean bond length averages each kind of bond's median. The formation energy is from the elements' crystals and molecules, whose runs had their own cutoff and k-meshes, with no correction. The electrons' responses are plain r²SCAN's. The spectrum is of independent electrons on a finer mesh, with the empty bands raised by HSE06's shift. Tauc's line is fitted where α is 100,000 to 400,000 per cm. The index is at 1550 nm, from that spectrum alone. The index leaves out the defects' absorption, below the Tauc gap or under 0.25 eV in r²SCAN. A nearly gapless cell's index can be a fifth from the others'.", "check_against_measurements": {"summary": "Against measurements on chalcogenide films and glasses, this method's mean error, and its root-mean-square error in a change, were: density 3% low and 4% (32 cases, and 1 with no value); Young's modulus 14% low and 20% (32 cases); index 7% high and 11% (18 cases); dielectric constant κ 4% high and 24% (8 cases, and 2 with no value); Tauc gap 22% low and 29% (27 cases). Over amorphous materials of all sorts, they were 1% high and 2% for 50 bond lengths, and 1% high and 13% for 53 coordination numbers. Between like materials the Tauc gap did no better than predicting no change. There were too few cases to judge dielectric constant κ. No formation energy or thermal conductivity was compared.", "properties": {"density": {"bar": "met", "least_change_taken_as_resolved": "10%"}, "Young's modulus": {"bar": "missed, with an error in a change of 20%, against a bar of 13% and 44% for predicting no change", "least_change_taken_as_resolved": "22%"}, "refractive index": {"bar": "missed, with an error in a change of 11%, against a bar of 3.5% and 22% for predicting no change", "least_change_taken_as_resolved": "13%"}, "mean bond length": {"bar": "missed, with an error in a change of 2.7% among films, against a bar of 2% and 22% for predicting no change", "least_change_taken_as_resolved": "4%"}, "mean coordination number": {"bar": "missed, with an error in a change of 13% (15% among films), against a bar of 10% and 69% for predicting no change", "least_change_taken_as_resolved": "17%"}}, "failed": {"Tauc gap, between like materials": "an error in a change of 29%, against a bar of 9% and 24% for predicting no change"}}, "atoms_in_the_cell": {"As": 30, "Ge": 20, "S": 11, "Te": 39}, "density_g_per_cm3": 4.806, "youngs_modulus_gpa": 18.952, "mean_coordination": 2.72, "mean_bond_length_angstrom": 2.545, "formation_energy_ev_per_atom": 0.04, "bulk_modulus_gpa": 15.959, "shear_modulus_gpa": 7.278, "failures": [], "structure_from_the_learned_potential": {"cubic_cell_side_angstrom": 14.572, "positions_angstrom": {"As": [[9.148, 2.157, 4.576], [8.302, 7.822, 10.191], [12.212, 4.423, 5.999], [9.4, 8.104, 6.589], [1.615, 3.914, 12.334], [2.302, 6.114, 11.33], [2.817, 9.605, 6.92], [13.188, 1.156, 8.263], [9.707, 3.569, 9.137], [9.842, 1.016, 1.591], [0.389, 9.877, 6.519], [0.22, 3.806, 10.307], [3.755, 13.386, 1.116], [3.469, 1.0, 0.089], [5.653, 13.784, 2.662], [6.46, 9.402, 10.041], [13.157, 7.691, 7.768], [4.769, 12.524, 13.606], [4.299, 8.472, 3.712], [14.52, 5.05, 13.846], [9.319, 10.131, 3.563], [8.352, 7.936, 2.983], [14.368, 0.788, 0.103], [14.16, 5.544, 7.097], [10.877, 2.91, 2.868], [9.337, 4.691, 2.111], [7.725, 9.898, 6.213], [0.135, 11.468, 11.326], [10.272, 6.526, 3.631], [10.102, 8.789, 8.83]], "Ge": [[7.809, 11.43, 9.758], [5.672, 9.657, 0.465], [5.255, 6.057, 1.31], [14.527, 8.612, 9.608], [5.224, 4.644, 12.602], [3.372, 11.942, 7.562], [10.054, 0.155, 11.351], [11.389, 7.491, 1.627], [7.012, 2.253, 11.252], [13.452, 1.778, 10.625], [4.073, 13.566, 4.561], [2.589, 5.348, 8.012], [0.392, 12.161, 5.65], [0.589, 6.276, 4.953], [0.628, 0.373, 3.724], [13.488, 13.81, 11.348], [6.387, 7.156, 4.345], [11.407, 2.71, 7.571], [5.774, 9.134, 7.621], [14.141, 8.004, 12.019]], "S": [[4.51, 4.28, 0.151], [3.491, 7.293, 1.969], [1.56, 7.564, 12.937], [13.074, 6.031, 12.348], [5.589, 10.086, 2.672], [5.109, 12.508, 6.248], [4.438, 6.587, 11.884], [13.658, 10.683, 9.493], [6.106, 5.205, 3.218], [9.091, 0.146, 3.538], [10.361, 1.213, 6.245]], "Te": [[11.848, 13.876, 13.375], [3.967, 11.83, 10.117], [7.403, 0.425, 13.151], [14.129, 2.871, 5.056], [6.214, 13.464, 10.207], [7.145, 11.629, 14.296], [4.405, 2.641, 11.11], [3.483, 1.438, 5.169], [8.092, 1.461, 8.999], [13.119, 13.731, 2.408], [13.937, 7.49, 1.332], [12.901, 2.92, 14.195], [3.497, 10.21, 13.758], [10.516, 5.656, 14.537], [8.795, 11.935, 7.403], [5.43, 1.804, 3.046], [6.873, 7.433, 14.375], [0.378, 8.79, 4.152], [10.632, 9.962, 1.245], [7.67, 2.269, 0.681], [11.24, 9.372, 5.207], [1.419, 13.653, 7.48], [1.628, 0.172, 12.806], [1.63, 2.038, 1.687], [6.553, 6.543, 7.021], [5.171, 4.584, 8.466], [1.94, 12.336, 3.506], [3.003, 5.451, 5.343], [9.409, 8.854, 12.345], [11.754, 13.68, 9.214], [13.349, 10.183, 13.204], [7.78, 4.596, 12.109], [9.838, 11.454, 11.395], [14.068, 4.988, 2.969], [1.821, 2.775, 8.525], [12.63, 13.139, 5.078], [11.418, 6.59, 9.378], [11.019, 2.825, 11.333], [2.575, 8.92, 9.449]]}}, "structure_relaxed_by_dft": {"cubic_cell_side_angstrom": 14.612, "positions_angstrom": {"As": [[9.188, 2.384, 4.684], [8.36, 7.85, 10.273], [12.281, 4.536, 6.091], [9.452, 7.943, 6.655], [1.733, 3.895, 12.318], [2.271, 6.123, 11.321], [2.693, 9.561, 6.873], [13.275, 1.072, 8.211], [9.862, 3.491, 9.291], [9.674, 0.98, 1.696], [0.279, 9.925, 6.532], [0.276, 3.73, 10.338], [3.811, 13.399, 1.108], [3.539, 1.061, 0.234], [5.668, 13.862, 2.689], [6.499, 9.404, 10.108], [13.19, 7.75, 7.874], [4.963, 12.717, 13.613], [4.328, 8.535, 3.754], [0.087, 5.279, 14.01], [9.294, 10.09, 3.603], [8.321, 7.915, 2.947], [14.451, 1.054, 0.282], [14.244, 5.642, 7.175], [10.82, 2.931, 2.797], [9.271, 4.696, 1.965], [7.756, 9.716, 6.249], [0.178, 11.699, 11.344], [10.215, 6.446, 3.566], [10.181, 8.753, 8.866]], "Ge": [[7.795, 11.452, 9.746], [5.745, 9.716, 0.427], [5.184, 6.13, 1.291], [0.009, 8.692, 9.674], [5.149, 4.611, 12.601], [3.378, 11.856, 7.533], [10.035, 0.112, 11.396], [11.394, 7.448, 1.58], [6.945, 2.176, 11.24], [13.599, 1.644, 10.561], [4.093, 13.557, 4.581], [2.584, 5.364, 7.987], [0.41, 12.212, 5.674], [0.537, 6.386, 4.957], [0.518, 0.336, 3.846], [13.306, 13.803, 11.337], [6.391, 7.112, 4.335], [11.542, 2.75, 7.625], [5.763, 9.043, 7.699], [14.316, 8.128, 12.097]], "S": [[4.314, 4.429, 0.102], [3.462, 7.392, 2.023], [1.687, 7.6, 13.017], [13.249, 6.153, 12.438], [5.596, 10.123, 2.642], [5.104, 12.328, 6.158], [4.472, 6.483, 11.611], [13.798, 10.795, 9.526], [6.084, 5.203, 3.142], [8.871, 0.352, 3.712], [10.526, 1.335, 6.178]], "Te": [[11.799, 13.966, 13.426], [4.024, 11.695, 10.069], [7.669, 0.378, 13.145], [14.091, 2.935, 5.063], [6.165, 13.506, 10.05], [7.259, 11.726, 14.436], [4.29, 2.499, 11.344], [3.586, 1.337, 5.375], [8.21, 1.426, 9.035], [13.105, 13.932, 2.377], [13.976, 7.492, 1.262], [12.99, 3.231, 14.455], [3.683, 10.388, 13.604], [10.513, 5.674, 14.458], [8.781, 11.808, 7.366], [5.255, 1.841, 3.015], [6.847, 7.439, 14.389], [0.249, 8.877, 4.126], [10.721, 9.977, 1.328], [7.52, 2.185, 0.649], [11.233, 9.236, 5.184], [1.536, 13.702, 7.495], [1.613, 0.285, 13.069], [1.731, 2.06, 1.869], [6.652, 6.439, 7.052], [5.143, 4.462, 8.214], [1.931, 12.398, 3.513], [2.962, 5.547, 5.324], [9.419, 8.9, 12.428], [11.722, 13.689, 9.146], [13.527, 10.326, 13.27], [7.683, 4.542, 12.09], [9.851, 11.471, 11.387], [14.079, 4.989, 3.015], [1.721, 2.75, 8.412], [12.684, 13.207, 5.076], [11.544, 6.614, 9.556], [11.199, 2.664, 11.435], [2.623, 8.862, 9.418]]}}, "run_times": ["melt and quench on a learned NEP in LAMMPS, and an anneal on PET-MAD-S 1.6, 6 runs (100 atoms): 1,171 to 1,204 s each on 4 vCPUs (AMD EPYC).", "r²SCAN+rVV10 relaxation in VASP, 6 runs (100 atoms): 620 to 1,590 s each on 16 vCPUs (AMD EPYC, Intel Xeon).", "r²SCAN response to a field in VASP, with no result, 3 runs: 122 to 8,203 s each on 16 vCPUs (AMD EPYC, Intel Xeon).", "r²SCAN+rVV10 elastic constants in VASP, 6 runs (100 atoms): 888 to 1,666 s each on 16 vCPUs (AMD EPYC, Intel Xeon).", "HSE06 levels in VASP, 4 runs (100 atoms): 193 to 360 s each on 16 vCPUs (AMD EPYC, Intel Xeon).", "r²SCAN optical spectrum in VASP, 4 runs (100 atoms): 545 to 1,055 s each on 16 vCPUs (AMD EPYC, Intel Xeon).", "r²SCAN response to a field in VASP (100 atoms): 1,540 s on 16 vCPUs (Intel Xeon).", "r²SCAN+rVV10 force constants in VASP (100 atoms): 642 s on 16 vCPUs (Intel Xeon)."]}